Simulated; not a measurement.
{"formula": "HgCdOSe", "space_group": "Pca2_1", "property": "dielectric response", "method": {"name": "r²SCAN perturbation theory, at 0 K", "program": "dft", "known_error": "In our tests against measurements, in r²SCAN, electronic permittivities were typically 5% off (81 crystals)."}, "notes": ["HSE06, or a U, can also open a gap in a crystal that is really a metal, and an insulator's response then doesn't apply to it.", "The remaining notes are on the crystal's structure and ground state.", "The ground state's two gaps alone don't show whether spin–orbit coupling has inverted the bands."], "caution": "The crystal's structure or ground state is in some doubt; see the notes after the results.", "structure": {"cell": {"a": 6.701, "b": 7.968, "c": 6.433}, "sites": [["Hg", "4a", 0.0278, 0.141, 0], ["Cd", "4a", 0.1232, 0.5764, 0.1081], ["O", "4a", 0.0877, 0.5959, 0.4464], ["Se", "4a", 0.0694, 0.1651, 0.4222]], "relaxed_in": "r²SCAN", "starting_structure": "a calculated one from the Open Quantum Materials Database"}, "values": {"static_permittivity": null, "electronic_permittivity": null, "ionic_permittivity": null, "refractive_index": null, "principal_refractive_indices": null, "birefringence": null, "reflectance_below_the_gap": null, "electronic_polarisability_Å3_per_formula_unit": null, "static_permittivity_tensor": null, "electronic_permittivity_tensor": null, "born_charges_e": null, "infrared_active_frequencies_cm-1": null, "permittivity_that_each_adds": null, "other_optical_frequencies_cm-1": null, "highest_polar_longitudinal_frequency_cm-1": null}, "ground_state": {"method": "r²SCAN", "program": "dft", "energy_above_hull_meV_per_atom": 127, "magnetic_order": "none"}, "notes_on_the_results": {"notes": ["No permittivity is given. In r²SCAN the crystal has no gap, so it screens a steady field completely.", "The crystal has no gap in r²SCAN, and a separate run found one of 0.25 eV in HSE06. Band gap in HSE06, with spin–orbit coupling: 0.16 eV, against 0.25 eV without it. With it the least direct gap is 0.24 eV.", "The remaining notes are on the crystal's structure and ground state.", "The ground state's bands, in r²SCAN, touch or overlap only slightly, and that functional can close a real gap."]}}